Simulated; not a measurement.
{"film": "amorphous InGaZnO₄ of low density (4.75 g/cm³)", "defect": "one added H", "method": "Plane-wave PAW DFT in VASP 6.6.1, with the potentials In_d, Ga_d_GW, Zn, O and H, at 450 eV, in a periodic amorphous cell of about 72 metal atoms, made self-consistent at the one k-point (¼, ¼, ¼). Each run begins with a rough one in PBEsol, which in a charged cell gives a BRMIX warning, as it starts from neutral atoms. Every run is a single point at a structure that r²SCAN relaxed in our DFT code, in a cell that a learned potential had quenched. A defect's structure is a minimum from a search about one site. It needn't be the lowest there, nor its charge the stable one. The cell has one defect for about 100 O, and a uniform background cancels any charge. Its O are matched to the perfect film's by the least movement, which also names any vacant site, and a distance from the defect is from the nearest of that site and its H. r²SCAN and LAK are meta-GGAs, and HSE06 is a screened hybrid. A quadrupole coupling, as NMR sees it, is C_Q = eQV_zz/h, where V_zz is the largest principal value in size of the electric field gradient at the nucleus, with the atoms at rest and no spin. η is that tensor's asymmetry, from 0 to 1, and near 1 the sign of C_Q means little. Q is 2.85783 for ²H, −25.58 for ¹⁷O, 772 for ¹¹⁵In, 107 for ⁷¹Ga and 122 for ⁶⁷Zn, in mb (Pyykkö, Mol. Phys. 116, 1328, 2018), the last good to 8%. The cores are frozen, so their polarisation is left out. The atoms described are any H, any hydroxyl's O, the nearest metal to any H on metal and, where electrons are trapped, the nearby metal or pair of metals whose spheres gain most s electrons in r²SCAN. Beside an H, those must also match the metals that hold the electrons in our DFT code. If that leaves no O or no metal, the most changed one is added, which is that within 4 Å whose 1s level the defect moves most, up or down. In, Ga and Zn count as bonded to O within 2.65, 2.35 and 2.5 Å, and to H within 2.45, 2.2 and 2.25, and H to O within 1.3.", "film's_making": "The film is modelled by 8 cubic, periodic and stoichiometric cells of 168 atoms, with no surface and no hydrogen of their own. A learned potential cooled each from a melt, at 10 K/ps from 1,900 to 700 K, in a swollen box that it then released, which left it less dense, with wider voids. r²SCAN relaxed the cells to zero pressure, though a cube keeps a shear stress of about 1 GPa, and aged them: it put a vacancy (neutral, and +2) or a proton at each O, or a hydride beside each metal atom, relaxed, undid that and relaxed again, and kept any form that was over 0.04 eV lower with no O–O or metal–metal bond. A wider search can still find lower ones. A sputtered or ALD film isn't made so, and its structure may differ.", "known_errors": "Against PySCF's r²SCAN with all electrons in 11 small molecules, the gradients at In, Ga and Zn were on average 10 to 12% too small with the usual potentials, and 2 to 4% with semicore ones, which free the next s and p shells. With either they were about 4% too small at O, and 3% too large at H. In four cells of amorphous InGaZnO₄, semicore potentials raised In's by 10%, Ga's by 9% and Zn's by 4%. No value here is corrected for that. In five defects' cells with the usual potentials, a cutoff of 600 eV or four k-points moved an element's in r²SCAN by under 1% on average. No larger cell was tried, and no second code has repeated a film.", "lab_check": "Against seven measured couplings of Zn, Ga and O in crystalline oxides and hydroxides, r²SCAN's median miss was 20%, which misses our bar of 15%, LAK's 20% and HSE06's 18%. r²SCAN's were 20 to 26% too small at three Ga, 43% at the one Zn, and up to 17% too large at three O. With semicore potentials, which we tried afterwards, its median miss was 18%. We found none at In or H, or in a film.", "series": "Quadrupole couplings: added H atoms in amorphous InGaZnO₄ of low density (4.75 g/cm³)", "cell": {"name": "cell 1, site 100", "atoms_with_no_defect": "In24 Ga24 Zn24 O96", "side_Å": 13.92, "film's_density_g/cm³": 4.75}, "charge": "−1", "hydrogen_is": "a hydroxyl", "atoms_within_4_Å_of_the_defect_or_described_below,_by_their_numbers_in_this_cell,_xyz_in_Å": "H 168: 0.00 0.00 0.00; O 138: 0.35 -0.10 0.90; O 93: -0.53 -0.72 -2.10; Ga 44: -0.61 -1.32 2.00; Zn 67: 2.35 -0.51 0.59; O 145: 1.38 2.19 -0.39; O 102: -1.35 1.93 -1.28; Ga 36: -0.39 1.06 -2.63; Zn 65: -0.35 2.86 0.23; O 100: 2.14 -1.73 -0.88; O 116: -2.33 -1.27 1.43; Zn 53: 1.00 -1.73 -2.47; In 16: -2.97 0.89 0.75; O 157: 0.29 -2.89 1.58; In 17: 0.93 1.27 2.93; O 113: -0.17 2.79 2.15; O 135: -0.17 -0.41 3.52; O 153: 2.77 0.90 2.09; Zn 63: -2.00 -1.97 -2.41; O 96: -2.05 -3.19 -0.76; O 95: 1.20 1.56 -3.38; O 158: -3.74 0.33 -1.24; O 156: 3.93 0.32 -0.39; Zn 56: 1.44 3.05 -2.10", "about_this_form": ["Its H is bonded as at charge +1, and metals nearby trap the two further electrons. Except in Ga-rich films with no In, such forms nearly always lie over their site's form at +1 in HSE06, even with the Fermi level at the conduction edge.", "The film doesn't go back once this defect is undone, so its changes include a lasting rearrangement."], "nuclei": [{"nucleus": "²H of atom 168", "is": "a hydroxyl's H", "neighbours_(and_how_many_O_each_metal_has)": "nearest O at 0.972 and 2.28 Å; its O has Ga at 1.90 Å (4 O), Zn at 2.07 Å (5 O), In at 2.52 Å (5 O)", "C_Q_MHz": {"r²SCAN": 0.278, "LAK": 0.279, "HSE06": 0.28}, "η": {"r²SCAN": 0.05, "LAK": 0.05, "HSE06": 0.05}}, {"nucleus": "¹⁷O of atom 138", "is": "a hydroxyl's O", "neighbours_(and_how_many_O_each_metal_has)": "Ga at 1.90 Å (4 O), Zn at 2.07 Å (5 O), In at 2.52 Å (5 O); H at 0.972 Å", "from_the_defect_Å": 0.97, "in_the_perfect_film": "Ga at 1.89 Å (4 O), Zn at 2.05 Å (5 O), In at 2.18 Å (6 O), In at 2.40 Å (5 O)", "moved_from_there_Å": 0.18, "in_the_perfect_film_in_r²SCAN": {"C_Q_MHz": -2.93, "η": 0.81}, "C_Q_MHz": {"r²SCAN": -6.52, "LAK": -6.74, "HSE06": -6.57}, "η": {"r²SCAN": 0.59, "LAK": 0.53, "HSE06": 0.6}}, {"nucleus": "¹¹⁵In of atom 16", "is": "a metal with a share of the trapped electrons", "neighbours": "O at 2.20 and 2.35 Å; nearest metal Zn at 3.32 Å", "from_the_defect_Å": 3.19, "in_the_perfect_film": "O at 2.15, 2.18, 2.23, 2.25, 2.26 and 2.27 Å; nearest metal Ga at 2.93 Å", "moved_from_there_Å": 2.15, "s_electrons_gained_in_r²SCAN": 0.44, "in_the_perfect_film_in_r²SCAN": {"C_Q_MHz": 159, "η": 0.88}, "C_Q_MHz": {"r²SCAN": -325, "LAK": -317, "HSE06": -329}, "η": {"r²SCAN": 0.84, "LAK": 0.83, "HSE06": 0.84}}], "other_atoms_within_4_Å": {"columns": "the atom (and its neighbours), its distance from the defect in Å, C_Q in MHz in the perfect film in r²SCAN, the same here in r²SCAN, LAK and HSE06, and η here in r²SCAN", "rows": ["O 93 (GaZn2, was InGaZn2) 2.28 3.28 4.65 4.40 4.75 0.55", "Ga 44 (4 O) 2.47 15.8 18.3 18.6 19.2 0.41", "Zn 67 (5 O) 2.47 18.7 -17.4 -17.7 -17.8 0.87", "O 145 (InZn2) 2.62 -3.75 -4.16 -3.82 -4.43 0.64", "O 102 (InGaZn, was In2GaZn) 2.68 -2.25 4.78 4.52 4.94 0.40", "Ga 36 (4 O) 2.86 -21.5 17.5 17.6 18.4 0.89", "Zn 65 (4 O) 2.89 22.8 20.9 21.5 21.2 0.13", "O 100 (InGaZn2) 2.89 -3.10 -2.68 -2.64 -2.70 0.67", "O 116 (InGa2) 3.02 5.38 5.32 4.93 5.51 0.61", "Zn 53 (4 O) 3.18 27.7 36.3 36.5 37.0 0.84", "O 157 (InGa2) 3.30 6.23 6.23 5.85 6.43 0.05", "In 17 (5 O) 3.33 318 366 361 386 0.30", "O 113 (In2Zn) 3.53 4.93 5.28 4.79 5.53 0.16", "O 135 (In2Ga) 3.54 4.13 4.77 4.39 5.02 0.59", "O 153 (In3Zn) 3.59 -3.07 3.13 -2.89 3.34 0.95", "Zn 63 (4 O) 3.70 48.1 37.0 37.6 37.3 0.55", "O 96 (InGaZn, was In2Zn) 3.87 -5.01 5.18 4.72 5.45 0.29", "O 95 (GaZn2) 3.91 -5.26 -5.38 -5.06 -5.55 0.81", "O 158 (In3) 3.95 5.14 -5.01 -4.70 -5.33 0.81", "O 156 (In2GaZn) 3.97 4.17 3.79 3.52 3.99 0.05", "Zn 56 (4 O) 3.97 23.1 23.6 23.8 23.9 0.32"]}, "run_times": ["r²SCAN ground state, with core levels and field gradients, in VASP, 2 runs (168 to 169 atoms): 685 to 711 s each on 16 vCPUs (AMD EPYC, Intel Xeon).", "LAK ground state, with core levels and field gradients, in VASP (169 atoms): 1,117 s on 16 vCPUs (AMD EPYC).", "HSE06 ground state, with core levels and field gradients, in VASP (169 atoms): 2,793 s on 16 vCPUs (AMD EPYC)."]}